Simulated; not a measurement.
{"formula": "K2CuCrS4", "space_group": "Fddd", "property": "magnetocrystalline anisotropy and orbital moments", "method": {"name": "r²SCAN with spin–orbit coupling, in the projected form, by second variation, summed by tetrahedra", "program": "dft", "known_error": "On 20 ferromagnetic metals in our tests, given their measured structures and orders, it had the measured easy direction for 16 and the anisotropy constant within a factor of two for 10, but another order can reverse its sign. r²SCAN has no unique form for spins that can tilt. On 60 random magnets with small cells, in the DFT code but with smearing, older PAW data and coarser k-meshes, the spin–orbit part in its multicollinear form, which we trust less, differed from the projected form's by a median of 21%, and had the other sign for 6. In the projected form, second variation came within 10% of self-consistent runs for 56 of the 58 of those that had both."}, "notes": ["These values belong to the calculated collinear order, which may well not be the real one, and another order would have others.", "The anisotropy is for 0 K, and includes the dipolar energy. We haven't tested the orbital moments against measurements.", "The remaining notes are on the crystal's structure and ground state.", "Without a U, r²SCAN+rVV10 can turn an insulating sulfide or selenide with moments into a metal, as r²SCAN did GaV₄S₈ in our tests, though most such metals had no gap in HSE06 either.", "r²SCAN+rVV10 can give a metal moments that are too large, or that the real one lacks, and can choose the wrong order."], "caution": "Some of these results are doubtful; see the notes after them.", "values": {"anisotropy_constant_MJ_per_m3": 0.0037, "anisotropy_energy_meV_per_magnetic_atom": 0.0043, "easy_axis": "b", "hard_axis": "a", "direction_is_clear_of_the_k_point_error": false, "spin_magnetisation_T": 0.06, "orbital_moments_μB": {"spins along b": {"Cu": 0.009, "Cr": -0.018}, "spins along c": {"Cu": 0.006, "Cr": -0.012}}}, "structure": {"origin_choice": 2, "cell": {"a": 5.391, "b": 12.635, "c": 22.126}, "sites": [["K", "16g", 0.125, 0.125, 0.4452], ["Cu", "8a", 0.125, 0.125, 0.125], ["Cr", "8b", 0.125, 0.125, 0.625], ["S", "32h", 0.1057, 0.2762, 0.9302]], "relaxed_in": "r²SCAN+rVV10", "starting_structure": "a calculated one, made by putting other elements into a structure from the Materials Project or the Crystallography Open Database and relaxing it with the learned potential PET-OMat"}, "ground_state": {"method": "r²SCAN+rVV10", "program": "dft", "energy_above_hull_meV_per_atom": 44, "magnetic_order": "ferromagnetic", "kind_of_order_is_decided_in_this_method": false}, "notes_on_the_results": {"notes": ["Spin–orbit coupling is added to the collinear state by second variation. In r²SCAN the spin moments within atomic spheres are Cu −0.09, Cr 1.19, S −0.05 μB.", "The easiest direction comes out as b. Spins along c cost 0.0043 meV per magnetic atom more, and along a, the hardest, 0.0254. The barrier between the first two is K = 0.0037 MJ/m³, to within about 0.0021 from the k-points and how they are summed. K is too near its error, so which direction is easier isn't settled.", "In meV per magnetic atom, the energy along c less that along b is made of +0.0025 from spin–orbit coupling in second variation with smearing, +0.0023 from removing the smearing and −0.0004 from the dipolar fields between the atoms (without a sample's shape). Half the change in each element's spin–orbit energy is K +0.0003, Cu −0.0040, Cr +0.0097, S −0.0038. That splits what two elements cause together equally between them, and would add up to the first part if second order were exact. The shares leave out what removing the smearing adds, so they are at best a rough guide to which element causes the anisotropy.", "Orbital moments are means over a site's atoms, projected on orthogonalised (Löwdin) atomic orbitals, in second variation, and positive where parallel to the atom's spin.", "The anisotropy field 2|K|/M would be 0.149 T and the hardness 1.10, but no field, magnetic hardness or energy product is given as a value, since K's sign isn't settled.", "The elements' parts nearly cancel, so second variation may be far off a self-consistent result.", "The dipolar part is summed over the spin density of the run without spin–orbit coupling. It leaves out each atom's field on itself, taking an atom to be all the points that lie nearest to it. With touching spheres as the atoms, it would be −0.0012 meV per magnetic atom, in place of −0.0004.", "In its projected form, r²SCAN sees the spin density only along the direction that is being tested, so a tilt of the spins away from that direction has no exchange field.", "The finest k-mesh has 1,296 points. The directions' energies are summed on it by tetrahedra, which have no smearing but converge more slowly with the k-mesh. The density, the spin and orbital moments and the elements' shares have a Gaussian smearing of 0.1 eV. The PAW data and the cutoff, of 528 eV, are the defaults of the DFT code.", "The remaining notes are on the crystal's structure and ground state.", "The magnetic order is undecided, since the lowest states are too close to rank with confidence."]}, "run_times": {"this_property": ["r²SCAN single point (16 atoms, 162 k-points, spin-polarised): 22 s on 8 vCPUs (Intel Xeon).", "NumPy and SciPy, dipolar sum over the spin density: 6 s on 8 vCPUs (Intel Xeon).", "r²SCAN single point with force-theorem magnetic anisotropy, continued from the converged state (16 atoms, 162 k-points, 1,296-point k-mesh for the non-self-consistent bands, spin-polarised): 2.6 min on 8 vCPUs (Intel Xeon).", "Together these used 24 vCPU-minutes."]}}